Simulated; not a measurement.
{"formula": "Pb5SeS4", "space_group": "I4/mmm", "property": "orbital make-up of the electronic states", "method": {"name": "r²SCAN+rVV10, with Löwdin's projections of the states", "program": "our DFT code", "known_error": "In our tests on 61 crystals, our DFT code and VASP agreed within 0.05 eV on a centre and 1 point on a share nine times in ten, but another choice of orbitals often changes a share by 10 to 60% of itself, and typically moves a centre by 0.1 eV, or by 0.3 for an early metal's d and 0.7 for a metal's p."}, "notes": ["Our DFT code projects the states on free atoms' orbitals, made orthogonal by Löwdin's method, and our own script averages over energy, so counts and shares are approximate.", "A shell's centre is the mean energy of the middle 80% of its filled states, over all its element's atoms, and its marks are the means around their 10% and 90% points. Its count includes its share of the bonds, so a formally empty shell has one too.", "Energies are from the valence-band top, and states are counted down to −17 eV. A shell may have gaps between its marks, so its centre is a mean and needn't be a level. Weight in a distant band can pull a mark far out, and the centre too.", "The shares of the highest filled and the lowest empty state are means over any states that are degenerate with them. Those within 0.3 eV can differ, since a flatter band nearby can outweigh that state.", "The rest of the states lies in shells that aren't named, such as most elements' outer s, or in no orbital, as between the atoms.", "These states are calculated without spin–orbit coupling, which would split Pb 6p and Se 4p, and could mix or swap the make-up of the band edges.", "The remaining notes are on the crystal's structure and ground state.", "The ground state's two gaps alone don't show whether spin–orbit coupling has inverted the bands.", "Without spin–orbit coupling, the gap in r²SCAN+rVV10 of a compound of Pb, Bi or Po can be far wider than the real one, as it is in PbTe and Bi₂Te₃.", "With spin–orbit coupling a gap in r²SCAN+rVV10 is usually too narrow, unless the bands are inverted, so it needn't be nearer the real one than the gap without."], "structure": {"cell": {"a": 4.232, "c": 29.909}, "sites": [["Pb", "2a", 0, 0, 0], ["Pb", "4e", 0, 0, 0.2], ["Pb", "4e", 0, 0, 0.3978], ["Se", "2b", 0, 0, 0.5], ["S", "4e", 0, 0, 0.1007], ["S", "4e", 0, 0, 0.2993]], "relaxed_in": "r²SCAN+rVV10", "starting_structure": "a calculated one from the Alexandria database"}, "values": {"filled_shells": {"Pb 6s": {"electrons_per_atom": 1.9, "centre_eV": -7.53, "lower_mark_eV": -9.8, "upper_mark_eV": -1.7}, "Pb 6p": {"electrons_per_atom": 1.5, "centre_eV": null, "lower_mark_eV": null, "upper_mark_eV": -1.8}, "Se 4p": {"electrons_per_atom": 4.6, "centre_eV": -2.69, "lower_mark_eV": -6.2, "upper_mark_eV": -0.9}, "S 3p": {"electrons_per_atom": 4.7, "centre_eV": -2.77, "lower_mark_eV": -5.7, "upper_mark_eV": -1.2}}, "shares_within_0.3_eV_of_the_valence_band_top_percent": {"S 3p": 32, "Se 4p": 31, "Pb 6s": 25, "Pb 6p": 9, "the rest": 3}, "shares_within_0.3_eV_of_the_conduction_band_bottom_percent": {"Pb 6p": 69, "S 3p": 5, "Pb 6s": 2, "Se 4p": 1, "the rest": 23}, "shares_of_the_highest_filled_state_percent": {"S 3p": 40, "Pb 6s": 29, "Se 4p": 28, "Pb 6p": 2, "the rest": 2}, "shares_of_the_lowest_empty_state_percent": {"Pb 6p": 74, "the rest": 26}}, "ground_state": {"method": "r²SCAN+rVV10", "program": "our DFT code", "energy_above_hull_meV_per_atom": 6, "magnetic_order": "none"}, "notes_on_the_results": {"notes": ["Part of Pb 6p lies far down, among the s bands, which pull its lower mark down to −13.0 eV, and can pull its centre too, which comes out at −4.54 eV, so neither is given as a value."]}, "run_times": {"this_property": ["Our DFT code, r²SCAN+rVV10 single point with density of states (10 atoms, 7×7×7 k-mesh, 13×13×13 k-mesh for the density of states): 41 s on 16 vCPUs (Intel Xeon)."]}}